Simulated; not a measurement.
{"formula": "HgUO4", "space_group": "Cmmm", "property": "spin–orbit splittings at the band edges", "method": {"name": "r²SCAN with spin–orbit coupling", "program": "dft", "known_error": "In our tests on 11 semiconductors with no atom heavier than tellurium, r²SCAN's split-off energies were typically 5% under the measured ones (in Carrier and Wei, arXiv:cond-mat/0403409), while its gaps are usually too narrow, and its spin splittings have had only one test against measurement (Sakano et al., arXiv:1205.3005)."}, "notes": ["The bands, and so the gap, were made self-consistent with spin–orbit coupling, with no atom moved.", "The crystal has an inversion, which with time reversal keeps every level twofold, so no band's spins are split.", "Coordinates of k are in the reciprocal axes of the conventional cell.", "The remaining notes are on the crystal's structure and ground state.", "Where empty 5f levels set the gap, that in r²SCAN+rVV10 can be far narrower than a hybrid functional's, and we haven't tested it against measurement.", "With spin–orbit coupling a gap in r²SCAN+rVV10 is usually too narrow, so it needn't be nearer the real one than the gap without."], "structure": {"cell": {"a": 6.677, "b": 7.367, "c": 3.686}, "sites": [["Hg", "2a", 0, 0, 0], ["U", "2c", 0.5, 0, 0.5], ["O", "4g", 0.3068, 0, 0], ["O", "4j", 0, 0.2487, 0.5]], "relaxed_in": "r²SCAN+rVV10", "starting_structure": "a calculated one, made by putting other elements into a structure from the Materials Project or the Crystallography Open Database and relaxing it with the learned potential PET-OMat"}, "values": {"r²SCAN_gap_without_the_coupling_eV": 1.94, "r²SCAN_gap_with_the_coupling_eV": 1.68, "valence_top_at": "zone-boundary point k = (0.5, 0.5, 0)", "conduction_bottom_at": "zone-boundary point k = (0, 0, 0.5)", "valence_spin_splitting_meV": 0, "valence_spin_splitting_coefficient_α_eV_Å": 0, "conduction_spin_splitting_meV": 0, "conduction_spin_splitting_coefficient_α_eV_Å": 0}, "ground_state": {"method": "r²SCAN+rVV10", "program": "dft", "energy_above_hull_meV_per_atom": 0, "magnetic_order": "none"}, "notes_on_the_results": {"notes": ["Without the coupling, neither edge is a threefold level that lies clear of the other bands, so no split-off energy is given."]}, "run_times": {"this_property": ["r²SCAN single point, 2 runs (6 atoms): 6 s (90 k-points) and 11 s (448 k-points) on 4 vCPUs (Intel Xeon).", "r²SCAN single point with band energies, 3 runs (6 atoms, 90 k-points): from 4 s (bands at 17 k-points) to 15 s (bands at 126 k-points) on 4 vCPUs, summing to 25 s.", "r²SCAN+SOC single point with band energies (6 atoms, 90 k-points, with a search for the band edges over many further k-points): 8 s on 16 vCPUs (AMD EPYC).", "Together these used 4.9 vCPU-minutes."]}}